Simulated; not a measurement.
{"formula": "NbN2F5", "space_group": "Imm2", "property": "large polarons", "method": {"name": "r²SCAN+rVV10, by Fröhlich's model and Feynman's solution of it, from the band masses, the Born charges and the vibrations at Γ, with the response to a field in r²SCAN", "program": "dft", "known_error": "In our tests on six simple semiconductors and halides, the electrons' coupling lay within 20% of the value that follows from measurements in five (listed by Devreese, arXiv:cond-mat/0004497) and was half of it in CuCl (whose measured phonon we took from memory), and holes, edges of d or f bands and compounds of Pb, Bi or Po weren't tested."}, "notes": ["Masses are in electron masses, at the polar phonons' energy from each band edge, and α is the Fröhlich coupling. The model leaves out short-range forces, which can trap a carrier whatever its α.", "The remaining notes are on the crystal's structure and ground state.", "The gap of a halide in r²SCAN+rVV10 is typically 25 to 35% too narrow, by our tests."], "caution": "Some of these results are doubtful; see the notes after them.", "structure": {"cell": {"a": 7.185, "b": 8.498, "c": 4.198}, "sites": [["Nb", "2a", 0, 0, 0], ["N", "4c", 0.4239, 0, 0.4026], ["F", "2a", 0, 0, 0.4517], ["F", "8e", 0.1786, 0.152, 0.912]], "relaxed_in": "r²SCAN+rVV10", "starting_structure": "a calculated one from the Alexandria database"}, "values": {"electron_frohlich_coupling": 8.46, "electron_polaron_binding_meV": null, "electron_polaron_mass_m_e": null, "hole_frohlich_coupling": 14.9, "hole_polaron_binding_meV": null, "hole_polaron_mass_m_e": null, "mean_longitudinal_polar_phonon_meV": 50}, "ground_state": {"method": "r²SCAN+rVV10", "program": "dft", "energy_above_hull_meV_per_atom": 61, "magnetic_order": "none"}, "notes_on_the_results": {"notes": ["ε∞ is 2.08 and ε₀ is 3.59, and 1/ε∞ − 1/ε₀, as a mean over directions, is 0.199. The longitudinal polar modes that screen most lie between 26 and 92 meV. One mean stands for them only roughly.", "Electrons, at Γ: the conductivity mass is 4.6, and α uses ⟨√m⟩² = 6.9, over 2 bands. Summed over the polar modes, α is 8.46, and with a mean phonon of 51 meV the length √(ħ/2mω) is 3.3 Å. The polaron is bound by 531 meV, and its mass is 2200. With the band's anisotropy, the coupling is taken to add to the polaron's mass as α = 13.38 would in a round band. The bands' mixing, which is left out, would make the polaron heavier. By direction and band, the masses run from about 2.0 to 39 or more, so one mass stands for them only roughly. The polaron's binding and mass count as no value, since so strongly coupled a carrier may well trap itself and hop, which a large polaron's model doesn't describe.", "Holes, at Γ: the conductivity mass is 16, and α uses ⟨√m⟩² = 18. Summed over the polar modes, α is 14.88, and with a mean phonon of 50 meV the length √(ħ/2mω) is 2.1 Å. The polaron is bound by 1320 meV, and its mass is 15000. By direction and band, the masses run from about 9.4 to 32 or more, so one mass stands for them only roughly. The polaron's binding and mass count as no value, since so strongly coupled a carrier may well trap itself and hop, which a large polaron's model doesn't describe.", "The stiffness against its softest strain is too small, or too uncertain, to tell whether the structure is mechanically stable."]}, "run_times": {"this_property": ["r²SCAN+rVV10 finite-difference Γ-point phonons with their ground state (8 atoms, 80 k-points): 57 s on 16 vCPUs (Intel Xeon).", "r²SCAN DFPT permittivity and Born charges with their ground state (8 atoms, 80 k-points, further k-points of its own for the field's response): 24 s on 4 vCPUs (Intel Xeon).", "r²SCAN+rVV10 single point with band energies, 3 runs (8 atoms, 80 k-points): from 6 s (bands at 10 k-points) to 12 s (bands at 56 k-points) on 4 vCPUs (Intel Xeon), summing to 25 s.", "Together these used 18 vCPU-minutes."]}}